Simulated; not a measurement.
{"formula": "Ba2SrBi2", "space_group": "Ibam", "property": "spin–orbit splittings at the band edges", "method": {"name": "r²SCAN with spin–orbit coupling", "program": "dft", "known_error": "In our tests on 11 semiconductors with no atom heavier than tellurium, r²SCAN's split-off energies were typically 5% under the measured ones (in Carrier and Wei, arXiv:cond-mat/0403409), while its gaps are usually too narrow, and its spin splittings have had only one test against measurement (Sakano et al., arXiv:1205.3005)."}, "notes": ["The bands, and so the gap, were made self-consistent with spin–orbit coupling, with no atom moved.", "The crystal has an inversion, which with time reversal keeps every level twofold, so no band's spins are split.", "Coordinates of k are in the reciprocal axes of the conventional cell.", "The remaining notes are on the crystal's structure and ground state.", "The ground state's two gaps alone don't show whether spin–orbit coupling has inverted the bands.", "Without spin–orbit coupling, the gap in r²SCAN+rVV10 of a compound of Pb, Bi or Po can be far wider than the real one, as it is in PbTe and Bi₂Te₃.", "With spin–orbit coupling a gap in r²SCAN+rVV10 is usually too narrow, unless the bands are inverted, so it needn't be nearer the real one than the gap without."], "caution": "Some of these results are doubtful; see the notes after them.", "values": {"r²SCAN_gap_without_the_coupling_eV": 0.76, "r²SCAN_gap_with_the_coupling_eV": 0.39, "valence_top_at": "zone-boundary point k = (0, 1, 0)", "conduction_bottom_at": "Γ", "valence_spin_splitting_meV": 0, "valence_spin_splitting_coefficient_α_eV_Å": 0, "conduction_spin_splitting_meV": 0, "conduction_spin_splitting_coefficient_α_eV_Å": 0}, "structure": {"cell": {"a": 8.938, "b": 13.833, "c": 7.432}, "sites": [["Ba", "8j", 0.1425, 0.3555, 0], ["Sr", "4a", 0, 0, 0.25], ["Bi", "8j", 0.2474, 0.6133, 0]], "relaxed_in": "r²SCAN+rVV10", "starting_structure": "a calculated one from the Alexandria database"}, "ground_state": {"method": "r²SCAN+rVV10", "program": "dft", "energy_above_hull_meV_per_atom": 62, "magnetic_order": "none"}, "notes_on_the_results": {"notes": ["In so narrow a gap the coupling may have inverted the bands, which this calculation doesn't check.", "Without the coupling, neither edge is a threefold level that lies clear of the other bands, so no split-off energy is given.", "The remaining notes are on the crystal's structure and ground state.", "Another structure of this formula, one from Alexandria in space group Cmc2_1, lies 27 meV per atom below the crystal."]}, "run_times": {"this_property": ["r²SCAN single point, 2 runs (10 atoms): 12 s (3×3×3 k-mesh) and 28 s (5×5×5 k-mesh) on 4 vCPUs (Intel Xeon).", "r²SCAN single point with band energies (10 atoms, 72 k-points, bands at 65 k-points): 20 s on 16 vCPUs (Intel Xeon).", "r²SCAN single point with band energies (10 atoms, 72 k-points, bands at 8 k-points): 24 s on 4 vCPUs (Intel Xeon).", "r²SCAN+SOC single point with band energies (10 atoms, 32 k-points, with a search for the band edges over many further k-points): 14 s on 16 vCPUs (AMD EPYC).", "Together these used 13 vCPU-minutes."]}}